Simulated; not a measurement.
{"material": "amorphous Hf₆₂Al₃₈ oxide", "family": "amorphous high-κ oxides", "design": {"base": "Hf", "second": "Al", "second_percent": 38, "third": null, "third_percent": 0, "fourth": null, "fourth_percent": 0, "nitrogen": 0}, "nominal_atomic_percent": {"Al": 13.52, "Hf": 22.06, "O": 64.41}, "method": "One cell of this glass, which learned potentials quenched from the melt and DFT then relaxed. One cell's values scatter about the glass's. Springs kept the hot anions from pairing. So fast a quench leaves more disorder than a real glass has, and the composition may really crystallise or unmix. VASP then calculated the cells in r²SCAN+rVV10 at one k-point, without spin. A cell counts as relaxed if no force is over 0.15 eV/Å. A learned potential proposes how the ions follow a strain or a field, and directions in which it slides are pinned. That can leave one cell's modulus a fifth too high. The moduli are Voigt's averages, an upper bound. Neighbours are counted within 1.32 times the cation's usual distance to its three nearest anions, and their means are over the cations. The mean bond length averages each kind of bond's median. The formation energy is from the elements' crystals and molecules, whose runs had their own cutoff and k-meshes, with no correction. The electrons' responses are plain r²SCAN's. The spectrum is of independent electrons on a finer mesh, with the empty bands raised by HSE06's shift. Tauc's line is fitted where α is 30,000 to 200,000 per cm, and no gap is given where it ends well below the cells' lowest transitions. The index is at 633 nm, from ε∞ in a finite field, with that spectrum's dispersion.", "check_against_measurements": {"summary": "Against measurements on dense films and bulk glasses of oxides and oxynitrides, this method's mean error, and its root-mean-square error in a change, were: density 1% low and 5% (45 cases); Young's modulus 18% low and 21% (29 cases); index 1% high and 3% (34 cases); dielectric constant κ 3% low and 37% (76 cases); Tauc gap 13% low and 23% (31 cases, and 1 with no value). Over amorphous materials of all sorts, they were 1% high and 2% for 50 bond lengths, and 1% high and 13% for 53 coordination numbers. No formation energy or thermal conductivity was compared.", "properties": {"density": {"bar": "met", "least_change_taken_as_resolved": "12%"}, "Young's modulus": {"bar": "missed, with an error in a change of 21% (23% among films), against a bar of 11% and 64% for predicting no change", "least_change_taken_as_resolved": "26%"}, "refractive index": {"bar": "missed, with an error in a change of 4.1% among films, against a bar of 3.5% and 19% for predicting no change", "least_change_taken_as_resolved": "7%"}, "dielectric constant κ": {"bar": "missed, with an error in a change of 37% (45% among films), against a bar of 15% and 90% for predicting no change", "least_change_taken_as_resolved": "57%"}, "Tauc gap": {"bar": "missed, with an error in a change of 23%, against a bar of 9% and 39% for predicting no change", "least_change_taken_as_resolved": "26%"}, "mean bond length": {"bar": "missed, with an error in a change of 2.7% among films, against a bar of 2% and 22% for predicting no change", "least_change_taken_as_resolved": "4%"}, "mean coordination number": {"bar": "missed, with an error in a change of 13% (15% among films), against a bar of 10% and 69% for predicting no change", "least_change_taken_as_resolved": "17%"}}}, "atoms_in_the_cell": {"Al": 14, "Hf": 22, "O": 65}, "density_g_per_cm3": 7.491, "youngs_modulus_gpa": 149.491, "mean_coordination": 5.639, "mean_bond_length_angstrom": 2.005, "formation_energy_ev_per_atom": -3.553, "static_dielectric_constant": 16.452, "refractive_index": 1.965, "tauc_gap_ev": 5.68, "bulk_modulus_gpa": 154.629, "shear_modulus_gpa": 55.827, "electronic_dielectric_constant": 3.765, "hse06_gap_between_levels_at_gamma_ev": 5.188, "failures": [], "structure_from_the_learned_potential": {"cubic_cell_side_angstrom": 10.605, "positions_angstrom": {"Al": [[2.922, 4.874, 9.489], [8.159, 2.181, 5.016], [5.473, 2.408, 3.258], [3.941, 10.309, 1.707], [7.849, 4.844, 6.757], [10.535, 3.355, 3.587], [10.419, 6.302, 2.007], [4.932, 0.586, 6.912], [2.785, 1.353, 4.718], [1.122, 1.438, 2.011], [5.887, 10.502, 4.495], [9.333, 10.044, 3.899], [2.975, 0.174, 9.317], [9.068, 6.16, 9.35]], "Hf": [[0.285, 0.776, 6.498], [8.459, 2.757, 1.215], [7.577, 7.032, 1.238], [1.596, 9.139, 3.565], [6.053, 7.969, 6.225], [2.521, 4.145, 2.167], [8.543, 2.67, 8.505], [5.136, 2.44, 0.091], [1.056, 2.237, 9.662], [1.197, 3.826, 6.648], [8.184, 9.707, 7.889], [5.199, 9.04, 9.793], [4.818, 3.787, 5.876], [5.465, 5.942, 8.986], [10.096, 9.77, 0.661], [0.687, 8.723, 8.52], [6.985, 10.377, 1.59], [7.616, 5.117, 3.515], [2.616, 7.469, 0.814], [4.48, 7.222, 3.554], [9.833, 7.302, 5.997], [2.759, 6.647, 6.372]], "O": [[6.955, 9.818, 9.364], [1.009, 7.608, 2.223], [8.461, 5.797, 5.425], [10.206, 8.546, 4.468], [7.62, 10.084, 3.516], [3.247, 1.821, 9.81], [4.187, 0.27, 5.347], [3.484, 8.638, 2.38], [4.591, 4.301, 9.907], [8.53, 8.772, 1.395], [2.621, 7.789, 4.689], [1.7, 3.961, 8.691], [4.399, 7.139, 10.351], [3.577, 5.816, 8.139], [0.006, 2.431, 7.798], [0.854, 0.658, 0.378], [7.977, 8.002, 6.641], [5.209, 0.268, 2.855], [5.575, 8.719, 4.445], [2.28, 8.104, 7.595], [6.367, 10.08, 6.498], [6.259, 6.546, 2.791], [3.366, 5.972, 2.482], [1.016, 8.389, 10.455], [2.017, 2.015, 6.255], [4.058, 2.613, 4.392], [0.798, 5.991, 6.193], [6.084, 8.604, 1.039], [9.987, 7.141, 8.178], [6.19, 5.2, 7.189], [9.617, 6.33, 0.394], [1.669, 2.581, 3.451], [10.23, 9.402, 6.86], [2.176, 5.548, 0.32], [5.196, 0.375, 0.409], [10.444, 3.367, 5.337], [7.889, 3.129, 6.503], [5.997, 4.127, 4.221], [2.504, 0.333, 2.567], [9.388, 0.845, 5.018], [8.901, 6.583, 2.86], [5.05, 2.321, 7.138], [5.422, 7.835, 8.086], [8.715, 0.92, 7.569], [6.626, 2.07, 1.821], [1.47, 0.008, 4.982], [0.539, 4.852, 2.751], [7.73, 4.676, 1.519], [4.326, 3.078, 1.849], [8.777, 4.773, 8.264], [8.578, 3.332, 3.676], [10.136, 2.269, 2.221], [2.956, 4.563, 5.922], [4.726, 6.525, 5.491], [7.044, 2.689, 9.869], [9.728, 2.891, 10.156], [3.275, 9.559, 0.034], [4.322, 10.335, 8.326], [9.563, 9.578, 9.367], [8.603, 0.664, 0.801], [1.41, 0.21, 8.44], [10.604, 10.295, 2.659], [6.549, 1.598, 4.594], [1.659, 2.969, 0.866], [7.317, 6.546, 9.8]]}}, "structure_relaxed_by_dft": {"cubic_cell_side_angstrom": 10.581, "positions_angstrom": {"Al": [[2.919, 4.862, 9.465], [8.146, 2.173, 5.009], [5.455, 2.389, 3.255], [3.938, 10.283, 1.701], [7.842, 4.836, 6.739], [10.508, 3.334, 3.584], [10.393, 6.293, 2.011], [4.911, 0.587, 6.897], [2.775, 1.362, 4.727], [1.126, 1.432, 2.003], [5.881, 10.475, 4.481], [9.309, 10.015, 3.88], [2.967, 0.177, 9.305], [9.05, 6.152, 9.333]], "Hf": [[0.273, 0.788, 6.477], [8.447, 2.751, 1.206], [7.55, 7.016, 1.24], [1.603, 9.128, 3.559], [6.036, 7.95, 6.211], [2.509, 4.138, 2.173], [8.519, 2.664, 8.484], [5.122, 2.437, 0.1], [1.048, 2.234, 9.643], [1.176, 3.828, 6.645], [8.173, 9.677, 7.875], [5.192, 9.012, 9.767], [4.811, 3.803, 5.866], [5.458, 5.915, 8.967], [10.083, 9.74, 0.659], [0.695, 8.711, 8.489], [6.969, 10.358, 1.573], [7.602, 5.1, 3.501], [2.614, 7.453, 0.81], [4.478, 7.208, 3.538], [9.804, 7.293, 5.973], [2.749, 6.626, 6.345]], "O": [[6.965, 9.773, 9.378], [0.999, 7.604, 2.219], [8.446, 5.78, 5.401], [10.194, 8.528, 4.445], [7.594, 10.049, 3.506], [3.248, 1.823, 9.795], [4.171, 0.259, 5.335], [3.479, 8.62, 2.372], [4.58, 4.293, 9.901], [8.505, 8.761, 1.384], [2.623, 7.774, 4.674], [1.695, 3.953, 8.672], [4.388, 7.111, 10.324], [3.582, 5.786, 8.105], [10.574, 2.425, 7.791], [0.871, 0.649, 0.372], [7.958, 7.976, 6.62], [5.196, 0.288, 2.847], [5.56, 8.698, 4.426], [2.296, 8.084, 7.577], [6.345, 10.05, 6.49], [6.244, 6.515, 2.785], [3.35, 5.964, 2.472], [1.015, 8.37, 10.423], [2.014, 2.019, 6.261], [4.045, 2.615, 4.392], [0.784, 5.972, 6.194], [6.045, 8.577, 1.06], [9.952, 7.141, 8.161], [6.184, 5.196, 7.166], [9.603, 6.327, 0.397], [1.663, 2.566, 3.457], [10.197, 9.371, 6.831], [2.17, 5.531, 0.322], [5.192, 0.369, 0.404], [10.401, 3.3, 5.335], [7.867, 3.126, 6.485], [5.987, 4.115, 4.211], [2.502, 0.332, 2.558], [9.354, 0.828, 4.999], [8.877, 6.583, 2.862], [5.036, 2.323, 7.121], [5.41, 7.809, 8.068], [8.675, 0.918, 7.535], [6.608, 2.077, 1.816], [1.461, 0.017, 4.978], [0.531, 4.844, 2.764], [7.72, 4.681, 1.5], [4.304, 3.062, 1.855], [8.765, 4.766, 8.248], [8.557, 3.314, 3.654], [10.123, 2.268, 2.205], [2.931, 4.551, 5.893], [4.719, 6.492, 5.472], [7.023, 2.68, 9.847], [9.705, 2.887, 10.134], [3.27, 9.533, 0.037], [4.317, 10.315, 8.314], [9.566, 9.601, 9.336], [8.59, 0.67, 0.798], [1.41, 0.206, 8.415], [0.001, 10.291, 2.65], [6.538, 1.592, 4.584], [1.659, 2.962, 0.867], [7.301, 6.536, 9.773]]}}, "run_times": ["melt and quench on the learned potential PET-MAD-S 1.6 (with VASP's single points, to correct its pressure), 4 runs (101 to 104 atoms): 3,769 to 8,519 s each on 4 vCPUs (AMD EPYC, Intel Xeon).", "r²SCAN+rVV10 relaxation in VASP, 6 runs (101 to 104 atoms): 342 to 562 s each on 16 vCPUs (AMD EPYC, Intel Xeon).", "r²SCAN response to a field in VASP, 4 runs (101 to 104 atoms): 656 to 1,629 s each on 16 vCPUs (AMD EPYC, Intel Xeon).", "r²SCAN+rVV10 force constants in VASP, 4 runs (101 to 104 atoms): 468 to 982 s each on 16 vCPUs (AMD EPYC, Intel Xeon).", "r²SCAN+rVV10 elastic constants in VASP, 6 runs (101 to 104 atoms): 790 to 1,553 s each on 16 vCPUs (AMD EPYC, Intel Xeon).", "HSE06 levels in VASP, 4 runs (101 to 104 atoms): 134 to 232 s each on 16 vCPUs (AMD EPYC, Intel Xeon).", "r²SCAN optical spectrum in VASP, 4 runs (101 to 104 atoms): 490 to 878 s each on 16 vCPUs (AMD EPYC, Intel Xeon).", "melt and quench on the learned potential PET-MAD-S 1.6, 2 runs (104 atoms): 3,423 to 3,674 s each on 4 vCPUs (Intel Xeon)."]}